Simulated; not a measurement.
{"formula": "SrIrSb2", "space_group": "Immm", "property": "optical response and colour of a metal", "method": {"name": "r²SCAN+rVV10", "program": "dft", "known_error": "In our tests on 21 metals, its reflectance near 633 nm missed the measured one by 4 percentage points in the median, but by 19 to 28 in copper, TiN and AuAl₂, and in an earlier test by 38 in VN."}, "notes": ["The spectrum is that of independent particles, without local fields or spin–orbit coupling. The free electrons' damping isn't calculated, but taken as 0.1 eV. The transitions between bands are smeared by 0.1 eV, and their lifetimes, which would smooth peaks and dips, are left out.", "A reflectance is a flat surface's at normal incidence, and the colour is that of its mirror reflection in daylight. They and ε are means over polarisations. The film is free-standing and has that mean ε, and the sunlight is AM1.5G. The sphere is far smaller than the wavelength, and a value for a range is a mean over photon energy.", "The lowest plasmon is taken as the first energy at which ε₁ rises through zero with an ε₂ under 2, or under 5 if that zero is sharp. The strongest peak of energy loss can lie far higher. Over 8 eV ε₁ often grazes zero, so the plasmon can be many eV wide, and another zero could have counted. Its energy hasn't been tested against measurement."], "values": {"unscreened_plasma_energy_of_free_electrons_eV": 3.29, "least_unscreened_plasma_energy_over_polarisations_eV": 2.44, "polarisation_of_plasmon_and_onset": "along a", "lowest_plasmon_eV": 15.34, "interband_onset_eV": null, "reflectance_percent": {"450 nm": 42, "550 nm": 43, "633 nm": 42, "650 nm": 42}, "permittivity_at_633_nm": {"ε1": 4.9, "ε2": 13}, "interband_ε2": {"0.5 eV": 28, "0.75 eV": 16, "1 eV": 16, "1.25 eV": 19, "1.5 eV": 16, "2 eV": 13, "3 eV": 12, "5 eV": 9.3}, "colour_CIELAB": {"L*": 71, "a*": 0, "b*": 0, "C*": 1}, "sunlight_absorbed_by_an_opaque_piece_percent": 53, "daylight_through_a_10_nm_film_percent": 32, "width_of_hyperbolic_range_eV": 0.08, "absorption_of_a_small_sphere_in_water_um2_per_um3": {"400 to 700 nm": 15, "700 to 1350 nm": 7.9}, "mean_interband_ε2_from_800_to_2500_nm": 18}, "structure": {"cell": {"a": 4.742, "b": 9.405, "c": 17.706}, "sites": [["Sr", "4g", 0, 0.2455, 0], ["Sr", "4i", 0, 0, 0.2037], ["Ir", "8l", 0, 0.2464, 0.3463], ["Sb", "4i", 0, 0, 0.4196], ["Sb", "4j", 0.5, 0, 0.0811], ["Sb", "8l", 0, 0.3382, 0.2018]], "relaxed_in": "r²SCAN+rVV10", "starting_structure": "a calculated one from the Alexandria database"}, "ground_state": {"method": "r²SCAN+rVV10", "program": "dft", "energy_above_hull_meV_per_atom": 53, "magnetic_order": "none"}, "notes_on_the_results": {"notes": ["The free electrons' plasma energy is 3.29 eV (4.3 along a, 2.4 along b and 2.9 along c). The plasmon is given for light polarised along a, where the crystal conducts best. That polarisation's ε₁ first rises through zero at 1.51 eV, but with an ε₂ of 8.5 that is too damped to count as a plasmon. The lowest zero that is sharp, or has little loss, is the plasmon at 15.34 eV.", "Up to 8 eV, the mean ε₂ of the transitions between bands has a local peak of 19 at 1.2 eV. For light polarised along a, the ε₂ of the transitions between bands is already over 1 at 0.3 eV, the lowest energy that is looked at, so no onset is given. A clear window, in which it stays under 1 just above the plasmon, is looked for only where the plasmon lies under 5 eV.", "At 633 nm, by axis, ε is 5.7 + 7.8i along a, 2.5 + 17i along b and 6.4 + 16i along c. Depending on the polarisation, it reflects 32% along a, 48% along b and 45% along c, a contrast of 17 points by the unrounded values.", "The absorption of a small sphere of it in water has no strong, clear peak between 0.5 and 5 eV, but rises to 49 μm² per μm³ by 5 eV. The sphere's plasmon needs ε₁ near −3.5 and a small ε₂.", "From 0.84 eV to 0.92 eV the crystal is hyperbolic: ε₁ is negative for one polarisation and positive for another, and in both larger in size than ε₂. The loss matters least at 0.88 eV, where ε is −14 + 12i along a, 18 + 17i along b and 0.75 + 18i along c. Its lower end is set by the positive ε₁, and just beyond it ε is 16 + 16i along b. Its upper end is set by the negative ε₁, and just beyond it ε is −11 + 11i along a."]}, "run_times": {"this_property": ["r²SCAN+rVV10 single point with independent-particle optics (16 atoms, 160 k-points, 80-point k-mesh for the optics, 266 bands, k·p interpolation between the k-points): 89 s on 16 vCPUs (Intel Xeon)."]}}